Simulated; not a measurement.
{"formula": "Mg8Ir2Bi", "space_group": "Cm", "property": "Bader charges", "method": {"name": "r²SCAN, with Bader's analysis of the density", "program": "our DFT code", "known_error": "In our tests on over 100 crystals, our DFT code's and VASP's mean charges of an element differed by 0.01 e in the median, and by about 0.3 e at most, in perchlorates, where our DFT code's match a calculation with all the electrons."}, "notes": ["Sites are numbered by element in the order of the structure's list, and are given only where an element's atoms differ by 0.05 e or more.", "A Bader charge is not an oxidation state: in a salt it's usually smaller, and in an alloy it also counts how the atoms share the space.", "Our own script averages the atoms' charges, and gives any maximum of the density on a bond between two like atoms of a non-metal or metalloid to those atoms.", "Electrons between the atoms, as in an electride, count as an atom's unless the density has a maximum there.", "The values leave out spin–orbit coupling."], "structure": {"cell": {"a": 8.054, "b": 14.192, "c": 4.568, "beta": 123.46}, "sites": [["Mg", "2a", 0, 0, 0], ["Mg", "2a", 0.2637, 0, 0.7198], ["Mg", "4b", 0.0843, 0.3708, 0.6167], ["Mg", "4b", 0.381, 0.2081, 0.9224], ["Mg", "4b", 0.4484, 0.3301, 0.4886], ["Ir", "4b", 0.189, 0.1658, 0.2359], ["Bi", "2a", 0.6887, 0, 0.2188]], "relaxed_in": "r²SCAN", "starting_structure": "a calculated one from the Alexandria database"}, "values": {"mean_charges_e": {"Mg": 1.47, "Ir": -4.6, "Bi": -2.56}, "charges_of_unlike_sites_e": {"Mg1": 1.44, "Mg2": 1.46, "Mg3": 1.46, "Mg4": 1.45, "Mg5": 1.52}, "mean_basin_volumes_Å3": {"Mg": 7.3, "Ir": 54.6, "Bi": 50.3}}, "ground_state": {"method": "r²SCAN", "program": "our DFT code", "energy_above_hull_meV_per_atom": 106, "magnetic_order": "none"}, "run_times": {"this_property": ["Our DFT code, r²SCAN single point with Bader charges (11 atoms, 432 k-points): 32 s on 16 vCPUs (Intel Xeon)."]}}